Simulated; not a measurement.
{"formula": "BaPd4Sn12", "space_group": "Im-3", "property": "relaxed structure and formation energy", "method": {"name": "r²SCAN", "program": "dft", "known_error": "On alloys and other crystals with few anions or none in our tests, it missed measured formation enthalpies by 0.05 eV per atom and volumes by 1.5% on average. Its competing phases and elements may have used any of our builds. Put on one zero, their energies agreed within 0.13 meV per atom in nine of ten, but about one magnetic run in fifty ended in another state."}, "notes": ["A learned potential took the relaxation's first steps, and DFT finished it. No distortion of lower symmetry was looked for, except any that an order of spins or orbitals brings, so the crystal may be unstable against one.", "The values with spin–orbit coupling rest on a further run, with no atom moved. All the others leave it out.", "The hull is built from a list of measured and predicted phases of these elements, in the same method. Most of those were relaxed by a learned potential and then loosely by DFT, which in a few left the potential's cell as it was.", "In our tests the cohesive energies of 22 transition metals missed by 0.4 eV per atom on average, and a compound carries its elements' errors in proportion.", "The states at the Fermi level are averaged over about 0.1 eV.", "The formation energy is relative to bcc Ba, fcc Pd (ferromagnetic in r²SCAN, unlike the real metal; the moments lower that metal by about 10 meV per Pd atom) and grey Sn.", "Our list of phases has no other structure of this formula, so none was compared.", "r²SCAN puts grey tin, the reference for Sn, about 0.1 eV per atom too far below white tin, the metal (against the real difference in Mehl et al., arXiv:2010.07168). So a metal's formation energy can be about 0.1 eV too high for each Sn atom, as our fit to measured intermetallics also finds, with a wide scatter. That changes its energy above the hull only where elemental Sn is a competing phase."], "structure": {"cell": {"a": 9.511}, "sites": [["Ba", "2a", 0, 0, 0], ["Pd", "8c", 0.25, 0.25, 0.25], ["Sn", "24g", 0, 0.1614, 0.347]], "relaxed_in": "r²SCAN", "before_relaxation": {"source": "a calculated one from the Alexandria database", "space_group": "Im-3", "cell": {"a": 9.579}, "sites": [["Ba", "2a", 0, 0, 0], ["Pd", "8c", 0.25, 0.25, 0.25], ["Sn", "24g", 0, 0.1611, 0.3467]]}}, "values": {"formation_energy_eV_per_atom": -0.347, "energy_above_hull_meV_per_atom": 30, "cohesive_energy_eV_per_atom": 3.73, "band_gap_eV": 0.0, "states_at_fermi_level_per_eV_per_atom": 0.42, "unenhanced_sommerfeld_coefficient_mJ_per_K2_per_mol_of_atoms": 0.99, "density_g_per_cm3": 7.67, "volume_Å3_per_atom": 25.31, "magnetic_order": "none", "formation_energy_with_spin_orbit_eV_per_atom": -0.346, "band_gap_with_spin_orbit_eV": 0.0, "states_at_fermi_level_with_spin_orbit_per_eV_per_atom": 0.43, "dimensions_of_bonding": 3, "is_polar": false, "nearest_neighbours_Å": {"Pd–Sn": 2.69, "Ba–Sn": 3.64}, "neighbours": {"Ba": "12 Sn at 3.64 Å", "Pd": "6 Sn at 2.69 Å [octahedron, angles 82 to 98°]", "Sn": "2 Pd at 2.69 Å, 2 Sn at 2.91 and 3.07 Å and 1 Ba at 3.64 Å [4 more Sn at 3.53 Å]"}, "lowest_mixture_of_other_formulas": [{"formula": "PdSn2", "space_group": "Fm-3m", "share_of_atoms": 0.529, "formation_energy_eV_per_atom": -0.338, "structure_is_by_analogy": true}, {"formula": "BaPdSn3", "space_group": "I4mm", "share_of_atoms": 0.294, "formation_energy_eV_per_atom": -0.674, "structure_is_from": "the Materials Project"}, {"formula": "Sn", "share_of_atoms": 0.176}], "energy_above_that_mixture_meV_per_atom": 30}, "notes_on_the_results": {"notes": ["The PdSn₂ in the mixture lies 7 meV per atom below a measured form, which is in space group I4_1/acd (COD 1536200).", "The relaxed crystal is itself among the listed phases, one from Alexandria.", "No moments survive from a start with parallel spins."]}, "run_times": {"relaxation_and_ground_state": ["The learned potential PET-MAD, first guess at the structure, which DFT may not use (17 atoms): 11 s on 4 vCPUs (AMD EPYC).", "r²SCAN single point, 3 runs (17 atoms): from 17 s (3×3×3 k-mesh, spin-polarised) to 29 s (6×6×6 k-mesh) on 4 vCPUs (Intel Xeon), summing to 73 s.", "r²SCAN single point (17 atoms, 5×5×5 k-mesh, spin-polarised, light settings): 11 s on 16 vCPUs (Intel Xeon).", "r²SCAN relaxation (17 atoms, 5×5×5 k-mesh, 4 steps): 10 s on 16 vCPUs (Intel Xeon).", "r²SCAN single point with band energies (17 atoms, 5×5×5 k-mesh, bands at 35 k-points): 15 s on 16 vCPUs (Intel Xeon).", "r²SCAN single point with density of states (17 atoms, 4×4×4 k-mesh, 8×8×8 k-mesh for the density of states): 12 s on 16 vCPUs (Intel Xeon).", "r²SCAN+SOC single point with density of states (17 atoms, 4×4×4 k-mesh, 8×8×8 k-mesh for the density of states): 29 s on 16 vCPUs (Intel Xeon).", "Together these used 26 vCPU-minutes."]}}